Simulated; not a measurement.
{"formula": "C4H15NO12Si5", "space_group": "P2_1", "property": "effective masses", "method": {"name": "r²SCAN+rVV10 without spin–orbit coupling or phonons, as the bare bands' conductivity masses, averaged over each edge's carriers at 300 K", "program": "The DFT code and BoltzTraP2 26.3.1", "known_error": "We have no test on bands as narrow as its holes', whose masses depend strongly on the functional, and whose real carriers often hop as small polarons, while in our tests the electrons' masses of 12 semiconductors were 8% off HSE06's."}, "notes": ["The layers lie in the ab plane.", "A carrier's mass is the harmonic mean over directions.", "The distance to the next band is the least at one k-point, among the states within 0.1 eV of the edge.", "A density-of-states mass gives the effective density of states at 300 K, and can lie under the conductivity mass where a band isn't parabolic.", "The remaining notes are on the crystal's structure and ground state.", "The gap in r²SCAN+rVV10 is typically 20 to 30% too narrow, by our tests."], "caution": "The crystal's structure or ground state is in some doubt; see the notes after the results.", "structure": {"cell": {"a": 8.563, "b": 9.174, "c": 8.865, "beta": 93.79}, "sites": [["N", "2a", 0.2411, -0.0086, 0.2279], ["H", "2a", -0.0041, 0.9689, 0.2145], ["H", "2a", 0.0735, 1.0465, 0.0514], ["H", "2a", 0.1406, 0.145, 0.3701], ["H", "2a", 0.0947, 0.8548, 0.0884], ["H", "2a", 0.2206, 0.2186, 0.205], ["H", "2a", 0.166, 0.5172, 0.1448], ["H", "2a", 0.1635, 0.8826, 0.4181], ["H", "2a", 0.2767, 0.3483, 0.9796], ["H", "2a", 0.2837, 0.6018, 0.9614], ["H", "2a", 0.3546, 0.0687, 0.0414], ["H", "2a", 0.3482, 0.159, 0.3611], ["H", "2a", 0.2683, 0.7727, 0.2934], ["H", "2a", 0.373, 0.8763, 0.0745], ["H", "2a", 0.372, -0.1007, 0.4153], ["H", "2a", 0.4821, 0.0017, 0.1939], ["Si", "2a", 0.0278, 1.0074, 0.6791], ["Si", "2a", 0.2667, 0.7601, 0.7464], ["Si", "2a", 0.2695, 0.5031, 0.5288], ["Si", "2a", 0.2888, 0.2319, 0.7511], ["Si", "2a", 0.456, 0.4948, 0.2281], ["C", "2a", 0.09, 0.9632, 0.1382], ["C", "2a", 0.2372, 0.1399, 0.2966], ["C", "2a", 0.2631, 0.8784, 0.3483], ["C", "2a", 0.3731, -0.0162, 0.1263], ["O", "2a", 0.0638, 0.5551, 0.1782], ["O", "2a", 0.0845, 0.5031, 0.477], ["O", "2a", 0.1087, 0.8478, 0.6912], ["O", "2a", 0.1637, 0.1273, 0.6585], ["O", "2a", 0.2301, 0.2672, 0.9156], ["O", "2a", 0.2246, 0.6716, 0.893], ["O", "2a", 0.3314, 0.4819, 0.0881], ["O", "2a", 0.3165, 0.6575, 0.607], ["O", "2a", 0.3078, 0.378, 0.6524], ["O", "2a", 0.3742, 0.4744, 0.3882], ["O", "2a", 0.4098, 0.8714, 0.7789], ["O", "2a", 0.4589, 0.1538, 0.7636]], "relaxed_in": "r²SCAN+rVV10", "starting_structure": "a calculated one from the Open Quantum Materials Database"}, "values": {"electron_mass_mₑ": 0.57, "electron_masses_by_direction_mₑ": {"at 4° from the normal to the bc plane": 0.55, "along b": 0.57, "at 4° from c": 0.59}, "electron_mass_within_layers_mₑ": 0.56, "electron_density_of_states_mass_mₑ": 0.56, "effective_density_of_conduction_states_at_300_K_per_cm3": 1.1e+19, "conduction_bottom_at": "Γ", "distance_to_the_next_conduction_band_eV": 0.91, "hole_mass_mₑ": 32, "hole_masses_by_direction_mₑ": {"at 2° from c": 29, "along b": 34, "at 2° from the normal to the bc plane": 34}, "hole_mass_within_layers_mₑ": 34, "hole_density_of_states_mass_mₑ": 15, "effective_density_of_valence_states_at_300_K_per_cm3": 1.4e+21, "valence_top_at": "Γ", "distance_to_the_next_valence_band_eV": 0.0}, "ground_state": {"method": "r²SCAN+rVV10", "program": "dft", "energy_above_hull_meV_per_atom": 57, "magnetic_order": "none"}, "notes_on_the_results": {"notes": ["The remaining notes are on the crystal's structure and ground state.", "The crystal's relaxation moved far from the starting structure."]}, "run_times": {"this_property": ["r²SCAN+rVV10 single point with band energies, 6 runs (74 atoms, 16 k-points): from 11 s (bands at 1 k-point) to 4.5 min (bands at 320 k-points) on 16 vCPUs (AMD EPYC), summing to 9.6 min.", "BoltzTraP2, band interpolation and Boltzmann transport (74 atoms, 7 bands, 213 irreducible k-points): 4 s on 4 vCPUs (AMD EPYC).", "Together these used 2.6 vCPU-hours."]}}